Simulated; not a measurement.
{"formula": "Sr3MgIr2O9", "space_group": "P-3m1", "property": "electric field gradients and quadrupole couplings", "method": {"name": "r²SCAN", "program": "dft", "known_error": "These runs use the DFT code's usual PAW data, as the ground state did."}, "notes": ["The gradients are for atoms at rest. Vzz is the tensor's principal value of largest size. A coupling is the size of eQVzz/h, for the isotope's tabulated quadrupole moment Q (Stone, IAEA, INDC(NDS)-0833, 2021). A site's number counts its element's sites in the structure's order.", "Spin–orbit coupling is left out, which can move the gradients at and beside Ir. In our tests it moved some heavy elements' by next to nothing, and Bi's in Bi₂Se₃ by over half.", "The gradients are those of the magnetic state, whose order, uneven filling of the orbitals or slight distortion can give a site a gradient or an asymmetry that the structure's symmetry forbids. Where it makes a site's atoms differ, the largest is given. An NQR line leaves out the hyperfine field of that order, which would split it.", "The gradient at Ir depends on how its open d shell is filled, which spin–orbit coupling, left out here, can change. In our tests on four salts of Fe with nearly degenerate d orbitals, the splittings were mostly 1.6 to 3 times too large.", "The remaining notes are on the crystal's structure and ground state.", "Without a U, r²SCAN can turn an insulating oxide or halide with moments into a metal.", "The magnetic orders were compared without spin–orbit coupling, which is strong on Ir, and can change which is lowest.", "r²SCAN can give a metal moments that are too large, or that the real one lacks, and can choose the wrong order."], "caution": "Some of these results are doubtful; see the notes after them.", "values": {"sites": {"Sr1": {"Vzz_1e21_V_per_m2": -2.12, "asymmetry": 0.0, "isotope": "87Sr", "quadrupole_coupling_size_MHz": 15.7, "highest_NQR_line_MHz": 2.61}, "Sr2": {"Vzz_1e21_V_per_m2": 1.17, "asymmetry": 0.0, "isotope": "87Sr", "quadrupole_coupling_size_MHz": 8.61, "highest_NQR_line_MHz": 1.44}, "Mg": {"Vzz_1e21_V_per_m2": -0.04}, "Ir": {"Vzz_1e21_V_per_m2": -1.95, "asymmetry": 0.0, "Vzz_axis": "along c", "isotope": "191Ir", "quadrupole_coupling_size_MHz": 38.5, "highest_NQR_line_MHz": 19.2}, "O1": {"Vzz_1e21_V_per_m2": 10.9, "asymmetry": 0.02, "isotope": "17O", "quadrupole_coupling_size_MHz": 6.77, "highest_NQR_line_MHz": 2.03}, "O2": {"Vzz_1e21_V_per_m2": 9.58, "asymmetry": 0.0, "isotope": "17O", "quadrupole_coupling_size_MHz": 5.93, "highest_NQR_line_MHz": 1.78}}}, "structure": {"cell": {"a": 5.58, "c": 6.843}, "sites": [["Sr", "1a", 0, 0, 0], ["Sr", "2d", "1/3", "2/3", 0.3445], ["Mg", "1b", 0, 0, 0.5], ["Ir", "2d", "1/3", "2/3", 0.8324], ["O", "3e", 0.5, 0, 0], ["O", "6i", 0.1708, 0.8292, 0.6721]], "relaxed_in": "r²SCAN", "starting_structure": "a calculated one from the Alexandria database"}, "ground_state": {"method": "r²SCAN", "program": "dft", "energy_above_hull_meV_per_atom": 11, "magnetic_order": "antiferromagnetic"}, "notes_on_the_results": {"notes": ["At Ir, a coarser mesh of k-points changes the gradient by 7%.", "By Löwdin's projections in the DFT code, Ir's d orbitals hold 6.77 electrons, and dxy + dx²−y² − (dxz + dyz)/2 − dz² is −0.01, with z along the axis of Vzz. These counts move charge from anions to cations, so they compare only between sites with like neighbours, and to about 0.03 electron. A positive imbalance makes Vzz more positive, but uneven p orbitals, which aren't counted, often outweigh it.", "The gradient at Ir is less sure than the known error says.", "At Sr1, Sr2, Mg, O1 and O2, a coarser mesh of k-points may change the gradient by up to a quarter, or by 0.04 × 10²¹ V/m² where it is small.", "At Mg the asymmetry comes out as 0.00, and 25Mg's coupling and highest NQR line as 0.168 and 0.051 MHz. Only Vzz is given as a value, and it shows only that the gradient is near zero, since in a metal so small a one may be mostly the k-mesh's noise.", "The remaining notes are on the crystal's structure and ground state.", "The Ir ions lie on a symmetry axis and, by a rough count from the net moment, may have their d level partly filled, and no run started from a Jahn–Teller distortion that alternates from ion to ion. So r²SCAN could have missed a gap that needs such a distortion, or an order of the orbitals or charges.", "Spin–orbit coupling takes the ground state's density of states at the Fermi level from 0.16 to 0.20 per eV per atom.", "By the formula's charges, its Ir has four 5d electrons, and in an octahedron spin–orbit coupling usually leaves such an ion with no moment (J = 0). So the real crystal may well have no moments on Ir, and no order of them. In our tests K₂OsBr₆ and Ba₂YIrO₆ kept their moments even with the coupling, though both are really non-magnetic (Warzanowski et al., doi:10.1103/PhysRevB.108.125120, 2023; and Hammerath et al., arXiv:1707.06027, 2017)."]}, "run_times": {"this_property": ["r²SCAN single point with electric field gradients (30 atoms, 243 k-points, spin-polarised): 91 s on 4 vCPUs (Intel Xeon).", "r²SCAN single point with electric field gradients on a coarser k-mesh as a check (30 atoms, 144 k-points, spin-polarised): 41 s on 4 vCPUs (Intel Xeon).", "r²SCAN single point (30 atoms, 243 k-points, spin-polarised): 32 s on 16 vCPUs (AMD EPYC).", "Together these used 17 vCPU-minutes."]}}